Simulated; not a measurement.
{"fragment": "CO", "formula": "CO", "covered_by": "CO*, 9 in the cell, or 7.8 a nm²", "face": "NiSi₂(111)", "about": "Part of a network of reactions for the thermal atomic layer deposition of NiSi2 on itself. The slab was cut from the crystal at rev-vdW-DF2's lattice (a = 5.437 Å), and is 10.9 Å thick, with its lowest 50% of atoms held and Si outermost. In rev-vdW-DF2 it had the lowest surface energy of 18 endings of 9 low-index faces that aren't polar, each in its smallest cell, at chemical potentials midway between those of the film's equilibria with its two neighbouring solids. In rev-vdW-DF2's tests of this slab with Cl, CO and an adatom, a finer k-mesh than the energies' moved an energy of adsorption by up to 0.02 eV (2.5%), a wider cell (where the site was the same) by 0.009 eV (1.1%), and more held layers by 0.01 eV (1.2%), where the percentages are of those energies' mean size.", "method": "Plane-wave PAW DFT in our DFT code. rev-vdW-DF2 made the structures and vibrations, from starts that learned potentials proposed, and r²SCAN+rVV10, optB88-vdW and RPBE are single points on those structures. optB88-vdW is close kin to rev-vdW-DF2, so their agreement shows little. RPBE has no dispersion, so it binds large fragments too weakly, to the slab and to each other. A star marks what is adsorbed. Energies are electronic, with no zero-point energy unless they say so. PET-MAD ran with D3 dispersion. The slab is Ni36Si72, with its lowest 54 atoms held, in a cell of 1.15 nm² by 27.5 Å, with a dipole correction. Its k-mesh is 2×2 shifted for structures and 3×3 shifted for energies, which are extrapolated from a Gaussian smearing of 0.2 eV. Each energy had a search for lower electronic states. rev-vdW-DF2's also tested for a magnet, and the other methods have spin only where it found one. In a bond or a structure the slab's atoms are marked (s) and the layer's (l), and z is from the slab's highest atom under the layer alone. Atoms count as bonded within 1.22 times the sum of their covalent radii plus 0.1 Å, and hollows of different stacking aren't told apart. Wavenumbers are with the slab held still, so by the reduced mass the stretch of a bond to one of its atoms is too low, by up to about half where that atom is much the lighter. The layer is held still too, so the stretch of a heavy atom's bond to one of its light atoms can be several times too low. The layer's copies are spectators, and whatever the equation names is added to them. Every structure has that same count, which stay whole on the slab but are arranged anew, and its energy is taken against the layer alone, as its own search arranged it, which needn't be the lowest way. What is added can squeeze the spectators into the rest of a small cell, which can cost more than on a wide face at this coverage. Only a metal atom that is added, bare or in a complex, may bond to spectators, and not if one of its ligands is their like. Any other bond to one counts as another species, and so as another step. Whether such a layer would form, or last at a process's temperature, isn't tested here.", "the_layer_alone_in_rev-vdW-DF2": {"copies_by_their_bonds": {"C to 1 Si": 5, "C to 1 Ni and 1 Si": 4}}, "known_errors": ["Against 9 binding energies of H, O and small molecules on Ru, Rh and Ir, derived from measurements, the mean absolute error was 0.33 eV (29% of the mean size) in rev-vdW-DF2, 0.49 (43%) in r²SCAN+rVV10, 0.33 (29%) in optB88-vdW and 0.29 (25%) in RPBE. In rev-vdW-DF2, all of them were too strong. RPBE's error is mostly that of NH₃ and two alkanes, which it binds too weakly or not at all. In rev-vdW-DF2, 7 differences between them of over 0.2 eV (0.61 on average) were 25% off, and 100% had the right sign. So rev-vdW-DF2 missed our pass mark (0.2 eV and 25%, with differences under 50% off and 85% right in sign). Trends between faces are barely tested. No measured case had a halogen, a precursor or a large ligand, or was on Mo or a compound.", "That check is of clean faces. Among spectators only two values were checked, water's binding among O on Ru and CO's barrier to burning among O on Rh (with 0.44 of a layer, against the measured 0.5), and the mean absolute error was 0.18 eV (20% of the mean size) in rev-vdW-DF2, 0.33 (37%) in r²SCAN+rVV10, 0.18 (21%) in optB88-vdW and 0.27 (30%) in RPBE. These are too few for a pass.", "A lower arrangement may exist. A fragment that is no step's reactant has seldom had such a start.", "Of 161 random states and tops on covered faces, a search twice as long from another seed found one lower by over 0.1 eV for 29 (18%), by 1.12 eV at most, and only a higher one for 25. It found one for 1 of the 2 that had none.", "In 14 random cases with no spin in the narrower cells, VASP's r²SCAN+rVV10 gave the saddles' heights over their two ends within 0.008 eV of this program's on average (1.0% of their mean size), and 0.04 eV at worst."], "search": "The learned potential PET-MAD relaxed 121 starts, and then 64 changes to the lowest. Some were set aside, as two spectators came within bonding distance (17 starts); it bonded to a spectator (14 starts); a spectator rose out of contact with the slab (2 starts). Another learned potential relaxed the lowest again. DFT relaxed 5 of the proposed structures.", "reaction": "CO(g) → CO*", "its_energy_eV": {"covered": {"rev-vdW-DF2": -0.56, "r²SCAN+rVV10": -0.53, "optB88-vdW": -0.65, "RPBE": 0.45, "range": "1.10 eV, 201% of their mean size (0.12 eV without RPBE)", "signs": "differ, but only by RPBE's"}, "clean": {"rev-vdW-DF2": -0.26, "r²SCAN+rVV10": -0.31, "optB88-vdW": -0.27, "RPBE": 0.03}}, "rise_from_the_clean_face_eV": {"rev-vdW-DF2": -0.3, "r²SCAN+rVV10": -0.22, "optB88-vdW": -0.39, "RPBE": 0.42, "range": "0.81 eV, 244% of their mean size (0.17 eV without RPBE)", "signs": "differ, but only by RPBE's"}, "in_rev-vdW-DF2": {"bonded": "C to 1 Ni and 3 Si; O to 1 Si", "bonded_on_the_clean_face": "C to 1 Si", "bonds_to_the_slab_Å": {"C1–Si(s)": [1.88, 1.92, 2.39], "C1–Ni(s)": [2.08], "O2–Si(s)": [1.72]}, "own_bonds_Å": {"C1–O2": 1.41}, "bader_charge_e": -2.15, "bader_charges_e": {"C1": -0.9, "O2": -1.24}, "work_function_eV": {"the_layer_alone": 5.31, "with_it": 5.46}, "to_the_nearest_spectators_Å": ["O2–C(l) 2.93", "C1–C(l) 3.20", "C1–C(l) 3.39"], "structure_Å": "C1 0.00 0.00 0.69; O2 0.11 1.20 1.42; Ni(s) -0.45 0.54 -1.26; Si(s) -1.66 -0.83 0.22; Si(s) 1.50 -0.57 -0.29; Si(s) -0.15 2.32 0.14; C(l) -1.62 3.46 0.74; C(l) -3.18 0.36 0.65; C(l) 0.77 -3.30 0.76"}, "doubts": ["Some of these results are doubtful; see the notes after them."], "notes_on_the_results": {"doubts": ["CO*, with the layer, moves an atom of the slab by about 1.04 Å, so it doesn't simply lie on the face as that was cut.", "In rev-vdW-DF2 1 of 5 starts of CO* didn't stay as they were. The lowest of those bonded to a spectator, or changed or pushed off one, 0.40 eV below the given state, which may be short-lived.", "The layer itself may not last. In rev-vdW-DF2 a structure of it in which two copies came within bonding distance lay 0.56 eV lower, and was set aside."]}, "run_times": ["a search for a fragment's layers with the learned potential PET-MAD (144 atoms): 4,482 s on 16 vCPUs (AMD EPYC).", "anneals by molecular dynamics, and relaxations with a learned potential, and not DFT (126 atoms): 130 s on one shared H100.", "relaxations with a learned potential, and not DFT, 2 runs (126 to 128 atoms): 2 s each on one shared H100.", "rev-vdW-DF2 relaxation of a slab in our DFT code, 10 runs (126 to 128 atoms): 111 to 692 s each on 16 vCPUs (AMD EPYC, Intel Xeon).", "rev-vdW-DF2 single point on a slab in our DFT code, with a search for lower electronic states, 4 runs (126 to 128 atoms): 56 to 514 s each on 16 vCPUs (AMD EPYC, Intel Xeon).", "a search for a fragment's poses with the learned potential PET-MAD (110 atoms): 289 s on 16 vCPUs (AMD EPYC).", "a search for a fragment's poses among spectators with the learned potential PET-MAD (128 atoms): 867 s on 16 vCPUs (AMD EPYC).", "r²SCAN+rVV10 single point on a slab in our DFT code, with a search for lower electronic states, 2 runs (126 to 128 atoms): 221 to 286 s each on 16 vCPUs (AMD EPYC).", "optB88-vdW single point on a slab in our DFT code, with a search for lower electronic states, 2 runs (126 to 128 atoms): 97 s each on 16 vCPUs (AMD EPYC, Intel Xeon).", "RPBE single point on a slab in our DFT code, with a search for lower electronic states, 2 runs (126 to 128 atoms): 78 to 117 s each on 16 vCPUs (AMD EPYC, Intel Xeon).", "rev-vdW-DF2 force constants of an adsorbate by finite differences in our DFT code (128 atoms): 289 s on 16 vCPUs (Intel Xeon)."]}